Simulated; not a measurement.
{"formula": "MoOF3", "space_group": "Cm", "property": "altermagnetism and spin splitting", "method": {"name": "r²SCAN+U+rVV10 (U = 2.7 eV on Mo)", "program": "dft", "known_error": "Its classing of a given order agreed with a second analysis for all 137 antiferromagnets in our tests, so it is as sure as the calculated order and structure."}, "notes": ["The remaining notes are on the crystal's structure and ground state.", "r²SCAN+U+rVV10 can choose the wrong magnetic order, or give one to a crystal that really has none.", "With a U, an order of the d orbitals can distort a crystal far more than it really does."], "caution": "The crystal's structure or ground state is in some doubt; see the notes after the results.", "values": {"is_altermagnet": false, "largest_spin_moment_within_a_sphere_μB": 0.95}, "structure": {"cell": {"a": 5.554, "b": 8.031, "c": 5.56, "beta": 90.1}, "sites": [["Mo", "2a", 0, 0, 0], ["Mo", "2a", 0.4527, 0, 0.501], ["O", "2a", 0.1994, 0, 0.2407], ["O", "2a", 0.2005, 0, 0.7599], ["F", "2a", 0.7046, 0, 0.2515], ["F", "2a", 0.7093, 0, 0.7652], ["F", "4b", 0.4223, 0.2769, 0.0099], ["F", "4b", 0.4543, 0.2342, 0.5099]], "relaxed_in": "r²SCAN+U+rVV10 (U = 2.7 eV on Mo)", "starting_structure": "a calculated one from the Alexandria database"}, "ground_state": {"method": "r²SCAN+U+rVV10", "program": "dft", "energy_above_hull_meV_per_atom": 2, "magnetic_order": "antiferromagnetic"}, "notes_on_the_results": {"notes": ["In the calculated order, spins are opposed in half of the Mo2–Mo2 pairs at 4.88 Å and in all at 5.56 Å. An element's sites are numbered as they come in the structure. The real crystal's pattern can be another.", "It isn't an altermagnet, since a translation takes one spin's atoms to the other's, which makes the two spins' bands the same at every k-point. None of the orders that were searched is one.", "The remaining notes are on the crystal's structure and ground state.", "The crystal's relaxation began in space group Cmcm with 10 atoms in the primitive cell, and didn't keep that symmetry.", "The gap in r²SCAN+U+rVV10 may be too narrow, but a U on Mo or W can also open a gap in a crystal that is really a metal."]}}